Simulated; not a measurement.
{"formula": "Pu5Pt3", "space_group": "P6_3/mcm", "property": "plasma frequency and Fermi velocity", "method": {"name": "r²SCAN", "program": "The DFT code and BoltzTraP2 26.3.1", "known_error": "In our tests on 28 metals, its plasma frequencies missed the measured ones by 13% in the median and were mostly too high, most of all in the magnets Fe and FeSn, at 1.7 and 2.6 times the measured."}, "notes": ["BoltzTraP2 interpolated the bands from 468 irreducible k-points. The sums over the Fermi surface are at 300 K, without spin–orbit coupling. The plasma frequency is Drude's, unscreened. All electrons are taken to have one mean free path λ, which isn't calculated. Correlations that make electrons heavier are left out.", "In reality an actinide's 5f bands are much changed by spin–orbit coupling and by correlation, which are left out, so these figures are only a rough guide wherever those bands reach the Fermi level.", "These are the figures of the magnetic order that is given, and can change much with that order.", "The remaining notes are on the crystal's structure and ground state.", "One compound that might be among its lowest competing phases, Pu₃₁Pt₂₀ (space group I4/mcm, with 102 atoms in its primitive cell), went uncalculated, so the energy above the hull may be too low.", "A partly filled 5f shell has several states in r²SCAN, and a calculation can end in one that is up to 0.1 eV per atom above the lowest, with another gap and another ranking of the magnetic orders. In our tests, r²SCAN's volumes for metals with moments on plutonium ran from 6% too small to 10% too large.", "The ground state's moments on plutonium are the spins alone, without the orbital moments that spin–orbit coupling brings. The real moments on plutonium, and their order, may be quite different, and in many such metals they vanish.", "DFT can miss strong correlation in the 5f bands of plutonium, so the real states at the Fermi level may be quite different.", "r²SCAN can give a metal moments that are too large, or that the real one lacks, and can choose the wrong order."], "caution": "The crystal's structure or ground state is in some doubt; see the notes after the results.", "values": {"plasma_frequency_eV": 0.94, "rms_fermi_velocity_1e5_m_per_s": 1.07, "resistivity_times_mean_free_path_1e-16_ohm_m2": 68.7, "lowest_plasma_frequency_eV": 0.72, "highest_plasma_frequency_eV": 1.27, "resistivity_times_mean_free_path_along_best_axis_1e-16_ohm_m2": 39.4, "resistivity_times_mean_free_path_along_worst_axis_1e-16_ohm_m2": 109}, "structure": {"cell": {"a": 8.629, "c": 6.014}, "sites": [["Pu", "4d", "1/3", "2/3", 0], ["Pu", "6g", 0.2507, 0, 0.25], ["Pt", "6g", 0.6202, 0, 0.25]], "relaxed_in": "r²SCAN", "starting_structure": "a measured one from the Crystallography Open Database"}, "ground_state": {"method": "r²SCAN", "program": "dft", "energy_above_hull_meV_per_atom": 6, "magnetic_order": "antiferromagnetic"}, "notes_on_the_results": {"notes": ["The plasma frequency is 0.72 eV in the ab plane and 1.27 along c, with a root mean square of 0.94. On their own k-mesh, these sums have 0.71 states per eV and atom at the Fermi level.", "The resistivity times λ is 109 × 10⁻¹⁶ Ω m² in the ab plane and 39.4 along c, with a harmonic mean of 68.7.", "The remaining notes are on the crystal's structure and ground state.", "In its magnetic order, a distortion shifts atoms by up to 0.01 Å, which is averaged out in the structure that is given.", "Spin–orbit coupling takes the ground state's density of states at the Fermi level from 0.86 to 1.45 per eV per atom. So large a change may come from a sharp peak, and is then unreliable."]}, "run_times": {"this_property": ["r²SCAN single point with band energies, 11 runs (16 atoms, 288 k-points, spin-polarised): from 7.6 min (bands at 40 k-points) to 12 min (bands at 234 k-points) on 16 vCPUs (AMD EPYC), summing to 1.7 h.", "BoltzTraP2, band interpolation and Boltzmann transport, 4 runs (16 atoms, 38 bands): from 6 s (40 irreducible k-points) to 11 s (468 irreducible k-points) on 4 vCPUs (AMD EPYC), summing to 32 s.", "Together these used 28 vCPU-hours."]}}